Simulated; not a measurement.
{"property": "formation energy and charge levels of a defect in a 2D semiconductor or insulator", "host": "monolayer phosphorene (black phosphorus)", "formula": "P", "defect": "Ta on a site of P", "symbol": "Ta_P", "series": ["Atoms on a site of P, in monolayer phosphorene, with what is put in changing", "Monolayers with Ta on the site of an atom, with the host changing"], "method": "Plane-wave PAW DFT in our DFT code, on a free-standing monolayer that repeats only in its plane, with no symmetry and no vibrations. r²SCAN+rVV10 made 98 rough relaxations in a cell of 48 sites at one k-point, from different sites, remade bonds, random moves and net spins, and from the lowest neutral shapes among 120 relaxations in a learned potential. The search had no starts from the learned potential PET-MAD. In 3,051 other cases its starts gave a neutral form over 0.1 eV (4% of a typical gap) below the other first starts' in 1.0%, and such a form of another defect in 2.4%. That test covered only neutral states. r²SCAN+rVV10 relaxed the lowest few at each charge in the main cell of 144 sites at Γ, and HSE06, which has no dispersion here, relaxed the lowest few of those, and each charge's shape at the next. r²SCAN+rVV10 also tried HSE06's lowest. rev-vdW-DF2 relaxed only r²SCAN+rVV10's lowest, or failing that HSE06's. Each of these three functionals has its own lattice, which is held. Forces were brought under 0.025 eV/Å. The charges from −2 to +2 were tried. The screened hybrid is a single point on HSE06's structure. It is r²SCAN with a share of exact exchange that follows the sheet's calculated screening, from 7% at short range to 100% at long range. Spin–orbit coupling is only in the values that name it, which are single points with any moment along the normal. Each listed charge's lowest state in the main cell was tested by our DFT code's search for lower electronic states. A charged cell is corrected to a lone defect by our own form of the dielectric-slab correction (after Komsa and others, Phys. Rev. X 4, 031044), with r²SCAN+rVV10's static polarisabilities and the far atoms' potentials.", "lab_check_and_known_error": "This kind missed its lab check for levels, sites and ionisation energies, and passed it for the type of doping. The levels were measured by tunnelling in Mo and W dichalcogenides on substrates, while these sheets are free, and are themselves uncertain by 0.1 to 0.35 eV. With spin–orbit shifts added, HSE06's one-electron levels missed 21 measured depths by 0.30 eV on average (14% of the gap, against a mark of 10%), mostly by being shallower, and ordered 87% of clearly different pairs rightly. Its charge transition levels missed 12 by 0.29 eV (15%), the screened hybrid's by 0.27 (14%), and both ordered only 55% rightly. HSE06 had the measured type of doping in 24 of 26 cases, and the site, shape or spin in 10 of 14, some of them measured on thicker crystals, and two hosts' ionisation energies missed by 3% on average. Before doubtful measurements were set aside those were 25 of 29, 10 of 15 and, for three hosts, 6%. No formation energy was checked against a measurement. In r²SCAN+rVV10, and mostly in Mo and W dichalcogenides, a cell about twice as large moved formation energies and levels by 0.02 eV on average (under 1% of the mean energy or gap), though a shallow carrier's can move by 0.2. In that functional VASP repeated 49 formation energies to 0.02 eV on average (0.7% of their mean size), and 99 levels to under 0.01 eV (0.3% of the gap). In 59 cases from across this kind, a search with three times the starts found an HSE06 state that was over 0.1 eV lower (4% of a typical gap) at 10 of 195 charges, by up to 0.85 eV, though at none in a Mo or W dichalcogenide.", "definitions": "A defect counts as named while its guests stay near their sites and no other atom leaves its own by most of a bond. Other defects of the same atoms, such as swaps, weren't searched in full. Charge transition levels are thermodynamic, between the lowest shapes and spins found at each charge, and include the weakly screened energy of charging a sheet in vacuum. Of the band gaps, only the screened hybrid's and G₀W₀'s have that energy too, so a level just beyond another method's edge (a negative depth) can be inside a free sheet's gap. The screened hybrid's depths can be a few tenths of an eV too large, as its gap is mostly wider than G₀W₀'s and lacks spin–orbit coupling. A substrate or a dielectric would narrow the gap, and make donors and acceptors shallower. A carrier spreads over the cell if its mean weight on the outer half of the atoms is over 60% of that on all. A charge that is only such a carrier isn't counted, and a method that doesn't hold a charge has no value for its levels. A defect that is positive at mid-gap acts as a donor, and one that is negative as an acceptor, while a neutral one may still be a deep trap. There two charges are given where a level lies within 0.1 eV, and a neutral defect's spread carrier counts as given up. The screening length is 2π times the in-plane polarisability. One-electron levels are Kohn–Sham eigenvalues above that method's valence band, aligned by the far atoms with no charge correction. They're among the ten bands on either side of the last filled one, less those that spread over the cell. Without spin or spin–orbit coupling each holds two electrons. HSE06's solid reservoirs have r²SCAN+rVV10's cells, which are scaled to its own minimum unless they hold layers, chains or molecules. In a limit that is rich in one of the host's elements, the monolayer sets the other's, and no further compound is considered. A method in which the monolayer is unstable against its elements has no such limits. Heights count from the bent sheet, and nearest atoms are in Å from the defect's middle, with z along the normal. Moments are Hirshfeld's. A small v is a vacancy.", "notes": ["In HSE06 and r²SCAN+rVV10 neutral Ta_P is metastable, since the same atoms are lower as another defect, which is described at the end. No barrier between them was calculated, and no other neutral value is of that form.", "Ta_P(+1) bends or strains the whole cell, so its energy depends on the cell's size.", "Ta_P(-1) bends or strains the whole cell, so its energy depends on the cell's size.", "At the charge +2, HSE06 didn't hold a further hole at the defect.", "In HSE06 the level to the charge -2 lies well inside the conduction band, and isn't listed."], "host_values": {"lattice_constants_Å": {"HSE06": [3.284, 4.583], "r²SCAN+rVV10": [3.288, 4.587], "rev-vdW-DF2": [3.309, 4.541]}, "bonds_in_HSE06_Å": {"P–P": [2.2, 2.23]}, "band_gap_eV": {"HSE06": 1.6, "screened hybrid": 2.15, "r²SCAN+rVV10": 1.03, "rev-vdW-DF2": 0.78, "r²SCAN+rVV10 with spin–orbit coupling": 1.03, "G₀W₀ from r²SCAN, on HSE06's structure": 2.18}, "valence_band_from_the_vacuum_eV": {"HSE06": -5.46, "screened hybrid": -5.76, "r²SCAN+rVV10": -5.2, "rev-vdW-DF2": -5.16, "r²SCAN+rVV10 with spin–orbit coupling": -5.2}, "static_screening_length_in_r²SCAN+rVV10_Å": 32.4}, "formation_energy_when_neutral_eV": {"caution": "Some of these results are doubtful; see the notes after them.", "from bcc Ta and black P": {"HSE06": 1.45, "r²SCAN+rVV10": 1.49, "rev-vdW-DF2": 1.34}, "with P from the monolayer itself": {"HSE06": 1.46, "r²SCAN+rVV10": 1.58, "rev-vdW-DF2": 1.44}, "notes_on_the_results": {"caution": ["The defect overlaps its images, so this value depends on the cell's size. In r²SCAN+rVV10 it moves by +0.12 eV from Γ to the zone's boundary. At the charge 0 the same atoms were 0.1 eV lower as another defect, in HSE06, which isn't counted. The defect bends or strains the whole cell, so its energies depend on the cell's size, and a substrate would change them."]}}, "charge_with_the_Fermi_level_at_mid_gap": {"HSE06": "0", "screened hybrid": "0", "r²SCAN+rVV10": "0", "rev-vdW-DF2": "0"}, "charges_stable_within_the_gap": {"HSE06": [0, -1], "screened hybrid": [1, 0, -1]}, "charge_transition_levels": [{"transition": "(+1/0)", "caution": "Some of these results are doubtful; see the notes after them.", "from_the_vacuum_eV": {"HSE06": -5.54, "screened hybrid": -5.54, "r²SCAN+rVV10": -5.5, "r²SCAN+rVV10 with spin–orbit coupling": -5.5}, "above_the_valence_band_eV": {"HSE06": -0.08, "screened hybrid": 0.22, "r²SCAN+rVV10": -0.3, "r²SCAN+rVV10 with spin–orbit coupling": -0.3}, "below_the_conduction_band_eV": {"HSE06": 1.67, "screened hybrid": 1.93, "r²SCAN+rVV10": 1.33, "r²SCAN+rVV10 with spin–orbit coupling": 1.34}, "notes_on_the_results": {"caution": ["At the charge 0 the same atoms were 0.1 eV lower as another defect, in HSE06, which isn't counted."]}}, {"transition": "(0/-1)", "caution": "Some of these results are doubtful; see the notes after them.", "from_the_vacuum_eV": {"HSE06": -4.1, "screened hybrid": -4.14, "r²SCAN+rVV10": -4.13, "rev-vdW-DF2": -4.16, "r²SCAN+rVV10 with spin–orbit coupling": -4.12}, "above_the_valence_band_eV": {"HSE06": 1.36, "screened hybrid": 1.62, "r²SCAN+rVV10": 1.07, "rev-vdW-DF2": 1.0, "r²SCAN+rVV10 with spin–orbit coupling": 1.07}, "below_the_conduction_band_eV": {"HSE06": 0.24, "screened hybrid": 0.53, "r²SCAN+rVV10": -0.03, "rev-vdW-DF2": -0.22, "r²SCAN+rVV10 with spin–orbit coupling": -0.04}, "notes_on_the_results": {"caution": ["At the charge 0 the same atoms were 0.1 eV lower as another defect, in HSE06, which isn't counted."]}}], "agreement_of_the_methods": "HSE06, r²SCAN+rVV10 and rev-vdW-DF2 agree on the sign of the formation energy from the elements, and span 0.15 eV, or 10% of the largest. HSE06, screened hybrid, r²SCAN+rVV10 and rev-vdW-DF2 agree on its charge at mid-gap. From the vacuum, the 3 functionals' (+1/0) levels span 0.04 eV, or 3% of HSE06's gap. From the vacuum, the 4 functionals' (0/-1) levels span 0.06 eV, or 4% of HSE06's gap.", "states": [{"charge": 1, "method": "HSE06", "net_spin_μB": 1, "structure": "One Ta lies 0.26 Å inwards and 0.79 Å sideways from a site of P, with 7 P at 2.37, 2.48 (×2), 2.62 (×2) and 2.91 (×2) Å. The sheet bends by 0.6 Å across the cell.", "largest_moments_μB": ["Ta 0.64", "P 0.06"], "Bader_charges_e": ["Ta +1.51"], "one_electron_levels_in_the_gap_eV": {"HSE06": ["1.15 (×2): up, empty, 64% on P, 36% on Ta", "1.48: up, empty, 97% on P", "0.60: down, empty, 68% on P, 32% on Ta", "1.31: down, empty, 68% on P, 32% on Ta", "1.37: down, empty, 66% on P, 34% on Ta", "1.51: down, empty, 97% on P"], "r²SCAN+rVV10 with spin–orbit coupling": ["0.17: empty", "0.68: empty", "0.76: empty", "0.86: empty", "0.93: empty"]}, "charge_correction_eV": 0.62, "nearest_atoms": ["Ta 0.00 0.00 0.29", "P 1.61 1.86 0.66", "P -1.61 1.86 0.66", "P 0.00 -0.01 -2.08", "P 1.51 -2.13 0.51", "P -1.51 -2.13 0.51", "P 1.65 -1.44 -1.62", "P -1.65 -1.44 -1.62"]}, {"charge": 0, "method": "HSE06", "net_spin_μB": 0, "structure": "One Ta lies 0.29 Å inwards and 0.81 Å sideways from a site of P, with 7 P at 2.38, 2.50 (×2), 2.52 (×2) and 2.86 (×2) Å. The sheet bends by 0.5 Å across the cell.", "Bader_charges_e": ["Ta +1.44"], "one_electron_levels_in_the_gap_eV": {"HSE06": ["1.58: empty, 85% on P, 15% on Ta"], "r²SCAN+rVV10 with spin–orbit coupling": []}, "nearest_atoms": ["Ta 0.00 0.00 0.28", "P 1.63 1.84 0.73", "P -1.63 1.84 0.73", "P 0.00 0.01 -2.10", "P 1.40 -2.08 0.52", "P -1.40 -2.08 0.52", "P 1.64 -1.41 -1.59", "P -1.64 -1.41 -1.59"], "next_states_found": [{"higher_by_eV": {"HSE06": 0.25}, "net_spin_μB": 0, "structure": "One Ta lies 0.70 Å inwards and 1.34 Å sideways from a site of P, with 8 P at 2.42, 2.56 (×2), 2.62 (×3), 2.85 and 2.98 Å. Of the host's atoms, these have drawn apart: P–P from 2.23 to 3.33 Å. The sheet bends by 0.7 Å across the cell."}]}, {"charge": -1, "method": "HSE06", "net_spin_μB": 1, "structure": "One Ta lies 0.75 Å inwards and 1.34 Å sideways from a site of P, with 8 P at 2.52, 2.57 (×3), 2.59, 2.62, 2.86 and 2.95 Å. Of the host's atoms, these have drawn apart: P–P from 2.23 to 3.48 Å. The sheet bends by 0.7 Å across the cell.", "largest_moments_μB": ["Ta 0.67", "P 0.05", "P 0.05"], "Bader_charges_e": ["Ta +1.52"], "one_electron_levels_in_the_gap_eV": {"HSE06": ["0.11: up, filled, 93% on P, 7% on Ta", "0.16: up, filled, 84% on P, 16% on Ta", "0.51: up, filled, 64% on P, 36% on Ta", "0.15: down, filled, 96% on P", "0.24: down, filled, 89% on P, 12% on Ta"], "r²SCAN+rVV10 with spin–orbit coupling": ["0.09 (×2): filled", "0.12: filled", "0.16: filled", "0.44: filled"]}, "charge_correction_eV": 0.64, "nearest_atoms": ["Ta 0.65 -0.18 0.09", "P -1.89 1.01 0.69", "P 0.98 1.70 1.88", "P 2.65 0.35 1.53", "P 0.99 2.34 -0.24", "P 0.86 -2.72 0.39", "P 2.36 -0.70 -1.78", "P -0.59 -0.86 -2.08", "P 0.97 -2.37 -1.87", "P -3.77 -0.10 0.48", "P -2.15 2.37 -1.04"], "next_states_found": [{"higher_by_eV": {"HSE06": 0.32}, "net_spin_μB": 1, "structure": "One Ta lies 0.46 Å inwards and 0.69 Å sideways from a site of P, with 7 P at 2.38, 2.50 (×2), 2.54 (×2), 2.80 and 2.88 Å. Of the host's atoms, these have drawn apart: P–P from 2.20 to 2.76 Å. The sheet bends by 0.6 Å across the cell."}]}], "lowest_neutral_shapes_of_the_search": [{"method": "r²SCAN+rVV10, roughly, in the small cell", "above_the_lowest_eV": 0.0, "net_spin_μB": 0, "structure": "One Ta lies 0.31 Å inwards and 0.79 Å sideways from a site of P, with 7 P at 2.38, 2.49 (×2), 2.55 (×2) and 2.86 (×2) Å. The sheet bends by 0.3 Å across the cell."}, {"method": "r²SCAN+rVV10, roughly, in the small cell", "above_the_lowest_eV": 0.31, "net_spin_μB": 0, "structure": "One Ta lies 0.73 Å inwards and 1.37 Å sideways from a site of P, with 8 P at 2.44, 2.56 (×2), 2.62 (×3), 2.92 and 2.94 Å. Of the host's atoms, these have drawn apart: P–P from 2.25 to 3.33 Å. The sheet bends by 0.6 Å across the cell."}, {"method": "r²SCAN+rVV10, roughly, in the small cell", "above_the_lowest_eV": 0.39, "net_spin_μB": 0, "structure": "One P lies 0.83 Å outwards and 0.65 Å sideways from a site of P, with 1 P at 2.21 Å and 1 Ta at 2.30 Å. From it, that site's other neighbours are 1 P at 3.04 Å. One Ta lies 0.64 Å inwards and 0.77 Å sideways from a site of P, with 7 P at 2.30, 2.52, 2.57, 2.63 (×2) and 2.75 (×2) Å. Those two sites are 2.25 Å apart. The sheet bends by 0.3 Å across the cell."}, {"method": "r²SCAN+rVV10, roughly, in the small cell", "above_the_lowest_eV": 0.54, "net_spin_μB": 2, "structure": "One Ta lies 0.15 Å inwards and 0.67 Å sideways from a site of P, with 7 P at 2.39, 2.48 (×2), 2.64, 2.87, 2.91 and 3.19 Å. The sheet bends by 0.3 Å across the cell."}], "the_same_neutral_atoms_as_another_defect": {"lower_by_eV": {"HSE06": 0.05, "r²SCAN+rVV10": 0.1}, "method": "HSE06", "net_spin_μB": 0, "structure": "One P lies 1.18 Å beyond the sheet's outer plane of atoms, bridging two atoms, with 1 P at 2.10 Å and 1 Ta at 2.37 Å. One Ta lies 0.58 Å inwards and 1.00 Å sideways from a site of P, with 6 P at 2.37, 2.39, 2.47, 2.51, 2.53 and 3.11 Å. A site of P is empty, and around it P–P is 3.16 Å, against 3.50 Å in the perfect sheet. Those two sites are 2.20 Å apart, in one plane of atoms. The sheet bends by 0.4 Å across the cell."}, "run_times": ["r²SCAN+rVV10 single point in our DFT code (48 atoms): 12 s on 4 vCPUs (AMD EPYC).", "r²SCAN+rVV10 rough relaxations of the search, up to eight in turn, in our DFT code, 21 runs (48 atoms): 78 to 1,267 s each on 4 vCPUs (AMD EPYC 9755).", "relaxations with a learned potential, and not DFT (48 atoms): 11 s on one shared H100.", "r²SCAN+rVV10 single point in our DFT code, 6 runs (144 atoms): 32 to 195 s each on 16 vCPUs (AMD EPYC, AMD EPYC 9755).", "r²SCAN+rVV10 relaxation in our DFT code, 18 runs (144 atoms): 193 to 683 s each on 16 vCPUs (AMD EPYC 9755).", "HSE06 single point in our DFT code (144 atoms): 13 s on one H200.", "HSE06 relaxation in our DFT code, 11 runs (144 atoms): 15 to 46 s each on one H100.", "r²SCAN+rVV10 search for a lower electronic state in our DFT code, 6 runs (144 atoms): 330 to 819 s each on 16 vCPUs (AMD EPYC 9755, Intel Xeon Platinum 8488C).", "HSE06 search for a lower electronic state in our DFT code, 6 runs (144 atoms): 31 to 52 s each on one H100.", "screened hybrid single point in our DFT code (144 atoms): 35 s on one H200.", "screened hybrid single point with a search for a lower electronic state in our DFT code, 4 runs (144 atoms): 43 to 106 s each on one H100.", "rev-vdW-DF2 single point in our DFT code (144 atoms): 20 s on 16 vCPUs (AMD EPYC).", "rev-vdW-DF2 relaxation with a search for a lower electronic state in our DFT code, 4 runs (144 atoms): 179 to 1,103 s each on 16 vCPUs (AMD EPYC 9755, AMD EPYC 9845).", "r²SCAN+rVV10 spin–orbit single point in our DFT code (144 atoms): 10 s on one H100.", "r²SCAN+rVV10 spin–orbit single point with a search for a lower electronic state in our DFT code, 4 runs (144 atoms): 17 to 27 s each on one H100."]}